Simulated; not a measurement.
{"formula": "FePdCu", "space_group": "P2_1/m", "property": "electric field gradients and quadrupole couplings", "method": {"name": "r²SCAN", "program": "our DFT code", "known_error": "In our tests on 74 crystals, none a known magnet or with a U, 83 quadrupole couplings lay typically 10% from the measured ones, but small ones can be far off, and in four salts with nearly degenerate d orbitals Fe's Mössbauer splittings were mostly 1.6 to 3 times too large."}, "notes": ["The gradients are for atoms at rest. Vzz is the tensor's principal value of largest size. A coupling is the size of eQVzz/h, for the isotope's tabulated quadrupole moment Q (Stone, IAEA, INDC(NDS)-0833, 2021).", "The gradient at Pd is what is left of large parts that cancel. In our repeats of gradients over 0.3 × 10²¹ V/m² that passed our other checks, our DFT code's and VASP's sizes differed by over a quarter at 3 of 36 sites of Pd and 12 of 55 of Pt.", "The gradients are those of the magnetic state, whose order, uneven filling of the orbitals or slight distortion can give a site a gradient or an asymmetry that the structure's symmetry forbids. Where it makes a site's atoms differ, the largest is given. An NQR line leaves out the hyperfine field of that order, which would split it.", "The remaining notes are on the crystal's structure and ground state.", "r²SCAN puts the magnetic metals Cr, Fe and Co too low in energy beside many of their compounds, so one that has been made can seem unstable, most of all where that element is among its competing phases.", "r²SCAN can give a metal moments that are too large, or that the real one lacks, and can choose the wrong order."], "caution": "Some of these results are doubtful; see the notes after them.", "structure": {"cell": {"a": 4.498, "b": 4.309, "c": 4.593, "beta": 118.96}, "sites": [["Fe", "2e", 0.0165, 0.25, 0.1762], ["Pd", "2e", 0.6879, 0.25, 0.5045], ["Cu", "2e", 0.3534, 0.25, 0.8513]], "relaxed_in": "r²SCAN", "starting_structure": "a calculated one from the Alexandria database"}, "values": {"sites": {"Fe": {"Vzz_1e21_V_per_m2": 3.42, "asymmetry": 0.37}, "Pd": {"Vzz_1e21_V_per_m2": 1.19, "asymmetry": 0.26, "isotope": "105Pd", "quadrupole_coupling_size_MHz": 18.9, "highest_NQR_line_MHz": 5.6}, "Cu": {"Vzz_1e21_V_per_m2": -0.79, "asymmetry": 0.65, "Vzz_axis": "at 67° to its shortest bond (to Cu)", "isotope": "63Cu", "quadrupole_coupling_size_MHz": 4.21, "highest_NQR_line_MHz": 2.25}}}, "ground_state": {"method": "r²SCAN", "program": "our DFT code", "energy_above_hull_meV_per_atom": 77, "magnetic_order": "ferromagnetic"}, "notes_on_the_results": {"notes": ["At Cu, a coarser mesh of k-points changes the gradient by 6%.", "By Löwdin's projections, Cu's d orbitals hold 9.76 electrons, and dxy + dx²−y² − (dxz + dyz)/2 − dz² is −0.01, with z along the axis of Vzz. These counts move charge from anions to cations, so they compare only between sites with like neighbours, and to about 0.03 electron. A positive imbalance makes Vzz more positive, but uneven p orbitals, which aren't counted, often outweigh it.", "At Fe and Pd, a coarser mesh of k-points may change the gradient by up to a quarter, or by 0.04 × 10²¹ V/m² where it is small."]}, "run_times": {"this_property": ["Our DFT code, r²SCAN single point with electric field gradients, 2 runs (6 atoms, spin-polarised): 1.7 min (2,496 k-points) and 4.5 min (5,184 k-points) on 16 vCPUs (Intel Xeon).", "Our DFT code, r²SCAN single point (6 atoms, 1,188 k-points, spin-polarised): 99 s on 16 vCPUs (Intel Xeon).", "Together these used 2.1 vCPU-hours."]}}